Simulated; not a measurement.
{"formula": "CmSb5O12", "space_group": "R-3m", "property": "refractive index and optical absorption", "method": {"name": "r²SCAN by independent particles, moved to HSE06's gap, without excitons, local fields, phonons or spin–orbit coupling", "program": "dft", "known_error": "We have no test on magnets, and in our tests on 54 other crystals with direct gaps over 1.2 eV, it missed the refractive index measured below the gap by 3% on average."}, "notes": ["Spin–orbit coupling, which is left out, narrows the band gap by an estimated 0.38 eV, and may move the onsets by as much.", "The onsets share the error of HSE06's gap. We have no test on such magnets, and in our tests on four magnetic dioxides of actinides HSE06 missed the measured gap by 0.3 eV on average.", "Coordinates of k are in the reciprocal axes of the conventional cell.", "The remaining notes are on the crystal's structure and ground state.", "Nearly all the compounds of Cm from which the hull is built are copies of like elements' compounds, so a missing competing phase is likelier than usual.", "The gap in r²SCAN is typically 20 to 30% too narrow, by our tests.", "With spin–orbit coupling a gap in r²SCAN is usually too narrow, so it needn't be nearer the real one than the gap without.", "r²SCAN can choose the wrong magnetic order, or give one to a crystal that really has none."], "caution": "The crystal's structure or ground state is in some doubt; see the notes after the results.", "structure": {"cell": {"a": 7.291, "c": 16.285}, "sites": [["Cm", "3a", 0, 0, 0], ["Sb", "6c", 0, 0, 0.3505], ["Sb", "9d", 0.5, 0, 0.5], ["O", "18h", 0.1244, 0.8756, 0.1325], ["O", "18h", 0.1321, 0.8679, 0.715]], "relaxed_in": "r²SCAN", "starting_structure": "a guess, made by putting other elements into another crystal's structure, with its cell estimated from like compounds, by learned potentials and a fit to DFT's volumes"}, "values": {"refractive_index_at_long_wavelengths": 2.0, "electronic_permittivity": 4.0, "refractive_index_at_589_nm": 2.05, "refractive_index_at_589_nm_by_polarisation": {"across c": 2.05, "along c": 2.04}, "birefringence_at_long_wavelengths": 0.003, "birefringence_at_589_nm": 0.001, "abbe_number": 31, "onset_of_direct_absorption_at_1_per_μm_eV": 4.88, "onset_above_band_gap_eV": 0.23, "onset_of_direct_absorption_at_10_per_μm_eV": 5.05, "direct_absorption_at_589_nm_per_μm": 0, "efficiency_of_an_ideal_solar_cell_0.5_μm_thick_by_direct_absorption_percent": 0.0}, "ground_state": {"method": "r²SCAN", "program": "dft", "energy_above_hull_meV_per_atom": 5, "magnetic_order": "ferromagnetic", "kind_of_order_is_decided_in_this_method": false}, "notes_on_the_results": {"notes": ["Every transition is moved up by 0.98 eV, which makes the least direct gap 4.87 eV, as in HSE06. The band gap in HSE06 is 4.65 eV, and without phonons nothing is absorbed between the two.", "The transition across r²SCAN's least direct gap, at the zone-boundary point k = (0.5, 0, 0.5), is weak: its Kane energy 2|p|²/m is 0.11 eV, as a mean over polarisations (0.16 across c and 0.00 along c). The first transition at that point whose mean Kane energy is 1 eV or more lies 0.24 eV higher.", "The polarisations' onsets lie close together: their spread, from where one reaches 1 per μm to where all do, is 0.07 eV.", "Up to 12 eV, the mean ε₂, smoothed by 0.1 eV, has peaks of 3.3 at 5.4 eV, 4.5 at 8.9 eV and 4.4 at 9.6 eV.", "In a magnet one shift for all transitions is crude, and those within an ion's own shell, which colour many such crystals, are missing. If p, d or f levels of Cm and Sb form a band edge, spin–orbit coupling mixes them, which can brighten a weak or forbidden transition, though not one that parity forbids. r²SCAN misplaces the f levels of Cm, so the transitions from or to them are unreliable.", "The remaining notes are on the crystal's structure and ground state.", "The magnetic order is undecided, since the lowest states are too close to rank with confidence."]}, "run_times": {"this_property": ["HSE06 single point with band energies (18 atoms, 3×3×3 k-mesh, bands at 4 k-points, spin-polarised): 66 s on 16 vCPUs (AMD EPYC).", "r²SCAN single point with independent-particle optics, 2 runs (18 atoms, 6×6×6 k-mesh, spin-polarised): 17 s (1 k-point for the optics, 44 empty bands) and 2.3 min (66 empty bands, k·p interpolation between the k-points) on 16 vCPUs (AMD EPYC).", "Together these used 59 vCPU-minutes."]}}